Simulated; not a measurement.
{"formula": "MgPd4Zn2Sn", "space_group": "P4/mmm", "property": "Mössbauer parameters", "of": {"nucleus": "119Sn"}, "method": {"name": "r²SCAN", "program": "dft", "known_error": "In our tests its isomer shifts missed 27 measured ones by 0.12 mm/s on average, and its splittings were typically a quarter off, and too large for tin(II)."}, "notes": ["The parameters are for atoms at rest. Velocities are for the γ ray of 23.87 keV. The splitting has the sign of eQVzz, for the excited level's tabulated quadrupole moment Q of −132 mb (Stone, IAEA, INDC(NDS)-0833, 2021).", "The isomer shift is against CaSnO₃ or SnO₂, from the density at the nucleus by a straight line that is fitted to the measured shifts of 27 sites. How well it ranks similar crystals hasn't been tested.", "Spin–orbit coupling is left out, which can move the gradients at and beside Sn. In our tests it moved some heavy elements' by next to nothing, and Bi's in Bi₂Se₃ by over half."], "values": {"sites": {"Sn": {"isomer_shift_mm_per_s": 1.39, "quadrupole_splitting_mm_per_s": -0.11, "Vzz_1e21_V_per_m2": 1.29, "asymmetry": 0, "Vzz_axis": "along c"}}}, "structure": {"cell": {"a": 4.464, "c": 6.161}, "sites": [["Mg", "1a", 0, 0, 0], ["Pd", "4i", 0, 0.5, 0.2497], ["Zn", "1b", 0, 0, 0.5], ["Zn", "1c", 0.5, 0.5, 0], ["Sn", "1d", 0.5, 0.5, 0.5]], "relaxed_in": "r²SCAN", "starting_structure": "a calculated one from the Open Quantum Materials Database"}, "ground_state": {"method": "r²SCAN", "program": "dft", "energy_above_hull_meV_per_atom": 59, "magnetic_order": "none"}, "notes_on_the_results": {"notes": ["By Löwdin's projections, Sn's valence shell holds 1.40 s and 3.19 p electrons, of which the p orbital along the axis of Vzz holds 1.04 electrons, and the two across it 1.08 each on average. These counts move charge from anions to cations, so they compare only between sites with like neighbours, and to about 0.03 electron. In our tests an imbalance of under 0.2 electron followed the gradient poorly. In a few test crystals an s electron was worth about +3.6 mm/s of shift, and a p electron −0.4."]}, "run_times": {"this_property": ["r²SCAN single point with electric field gradients (8 atoms, 3,042 k-points): 17 s on 16 vCPUs (AMD EPYC).", "r²SCAN single point with electric field gradients (8 atoms, 1,400 k-points): 27 s on 4 vCPUs (AMD EPYC).", "r²SCAN single point (8 atoms, 720 k-points): 29 s on 4 vCPUs (AMD EPYC).", "Together these used 8.3 vCPU-minutes."]}}